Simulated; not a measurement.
{"formula": "VAl3", "space_group": "I4/mmm", "property": "phonon spectrum", "method": {"name": "harmonic phonons by finite displacements in r²SCAN", "program": "The DFT code for the forces and phonopy 4.13 for the interpolation, with our own scripts for the force constants and sums", "known_error": "In our tests on crystals that r²SCAN makes metals without moments, the entropy at 298 K was typically 2% from the measured one and at worst 13% too low (13 crystals), the highest optical frequency at Γ, without any longitudinal shift, typically 4% and at worst 14% (14), and the zone's boundary wasn't tested."}, "notes": ["The force constants are from frozen waves at 10 distinct wavevectors, on a superlattice that is at least 10 Å across.", "The electrons are smeared by 0.15 eV, which weakens any anomaly that comes from the Fermi surface.", "The sums over the modes are given whether or not the crystal survives to each temperature, and leave out anharmonicity, thermal expansion and the electrons' part.", "The k-points can move a metal's low modes far: in our tests a denser mesh raised one by half in one metal, and made a large imaginary one real in another.", "An instability that the Fermi surface causes between the calculated wavevectors could be missed, as could a weak one to a uniform strain.", "The Debye temperature is that of a Debye spectrum with the same mean frequency, and can lie far from the usual one, which rests on the sound waves.", "The dispersion's lines are in the reciprocal axes of the conventional cell, and run from Γ up to the wave that doubles the primitive cell. A point with * is interpolated, which is least sure for the lowest branches, and can make a real mode imaginary.", "Wavevectors q are in the reciprocal axes of the conventional cell."], "caution": "Some of these results are doubtful; see the notes after them.", "structure": {"cell": {"a": 3.744, "c": 8.24}, "sites": [["V", "2a", 0, 0, 0], ["Al", "2b", 0, 0, 0.5], ["Al", "4d", 0, 0.5, 0.25]], "relaxed_in": "r²SCAN", "starting_structure": "a calculated one from the Materials Project"}, "values": {"has_imaginary_modes": false, "highest_frequency_cm-1": 440, "optical_frequencies_at_gamma_cm-1": [229, 257, 257, 288, 343, 343, 352, 401, 401], "frequencies_at_zone_boundary_cm-1": {"q = (1/2, 1/2, 0)": [178, 178, 197, 223, 244, 255, 269, 280, 354, 376, 431, 431], "q = (0, 0, 1)": [183, 183, 199, 199, 261, 276, 302, 312, 340, 340, 400, 400], "q = (1/2, 0, 1/2)": [186, 224, 239, 264, 270, 281, 301, 315, 327, 342, 366, 373]}, "dispersion_cm-1": {"(ζ, 0, 0)": {"ζ = 0": [0, 0, 0, 229, 257, 257, 288, 343, 343, 352, 401, 401], "ζ = 1/4*": [113, 134, 168, 232, 272, 279, 291, 331, 333, 361, 377, 395], "ζ = 1/2": [190, 238, 238, 249, 266, 272, 301, 314, 333, 341, 367, 377], "ζ = 3/4*": [200, 200, 208, 238, 269, 282, 304, 315, 321, 351, 383, 392], "ζ = 1": [183, 183, 199, 199, 261, 276, 302, 312, 340, 340, 400, 400]}, "(ζ, ζ, 0)": {"ζ = 0": [0, 0, 0, 229, 257, 257, 288, 343, 343, 352, 401, 401], "ζ = 1/8*": [64, 83, 141, 231, 250, 286, 290, 342, 342, 350, 376, 409], "ζ = 1/4": [117, 151, 234, 239, 250, 279, 310, 323, 328, 356, 363, 422], "ζ = 3/8*": [156, 200, 213, 225, 248, 269, 272, 299, 335, 373, 411, 429], "ζ = 1/2": [178, 178, 197, 223, 244, 255, 269, 280, 354, 376, 431, 431]}, "(0, 0, ζ)": {"ζ = 0": [0, 0, 0, 229, 257, 257, 288, 343, 343, 352, 401, 401], "ζ = 1/4*": [56, 56, 89, 253, 253, 256, 287, 343, 343, 355, 401, 401], "ζ = 1/2": [107, 107, 164, 242, 242, 283, 287, 342, 342, 359, 400, 400], "ζ = 3/4*": [152, 152, 222, 222, 226, 279, 293, 341, 341, 345, 400, 400], "ζ = 1": [183, 183, 199, 199, 261, 276, 302, 312, 340, 340, 400, 400]}}, "density_of_states": {"bin_width_cm-1": 25, "percent_of_modes": [0, 0, 0, 1, 1, 2, 3, 7, 7, 14, 12, 13, 8, 8, 12, 5, 6, 2]}, "mean_frequency_cm-1": 285, "mean_frequency_by_element_cm-1": {"V": 254, "Al": 296}, "debye_temperature_of_the_mean_frequency_K": 547, "widest_gap_cm-1": 0, "zero_point_energy_meV_per_atom": 53.0, "vibrational_free_energy_meV_per_atom": {"50 K": 53, "100 K": 52, "200 K": 44, "298 K": 28, "600 K": -62, "1000 K": -239}, "vibrational_entropy_J_per_K_mol_atoms": {"50 K": 0.4, "100 K": 3.2, "200 K": 12.2, "298 K": 20.0, "600 K": 36.0, "1000 K": 48.4}, "isochoric_heat_capacity_J_per_K_mol_atoms": {"50 K": 1.3, "100 K": 8.0, "200 K": 17.7, "298 K": 21.2, "600 K": 23.9, "1000 K": 24.6}, "isochoric_specific_heat_at_298_K_J_per_g_K": 0.643, "mean_on_site_force_constant_N_per_m": {"V": 203, "Al": 149}, "rms_displacement_along_one_axis_at_298_K_Å": {"V": 0.056, "Al": 0.069}, "rms_displacement_along_one_axis_at_0_K_Å": {"V": 0.037, "Al": 0.048}, "rms_displacement_by_axis_at_298_K_Å": {"V": {"c": 0.055, "perpendicular to c": 0.057}, "Al": {"c": 0.072, "perpendicular to c": 0.068}}}, "ground_state": {"method": "r²SCAN", "program": "dft", "energy_above_hull_meV_per_atom": 0, "magnetic_order": "none"}, "notes_on_the_results": {"notes": ["The zone's boundary is listed only where a wave doubles the cell. The softest mode there has 100% of its kinetic energy on Al, and moves the atoms mostly perpendicular to c. Al moves furthest.", "The spectrum has no gap wider than 6 cm⁻¹.", "It's calculated as a metal, without LO–TO splitting, so if the real crystal has a gap, the top of each band of modes may be too low.", "The remaining notes are on the crystal's structure and ground state.", "The ground state's bands, in r²SCAN, touch or overlap only slightly, and that functional can close a real gap."]}, "run_times": {"this_property": ["r²SCAN single point, 29 runs: from 6 s (4 atoms, 3,072 k-points) to 87 s (16 atoms, 768 k-points) on 16 vCPUs, summing to 19 min.", "phonopy, phonon spectrum and thermal properties from given force constants (4 atoms): 2 s on 4 vCPUs (Intel Xeon).", "phonopy, phonon density of states from given force constants (4 atoms): 2 s on 4 vCPUs (Intel Xeon).", "phonopy, phonon dispersion from given force constants (4 atoms): 2 s on 4 vCPUs (Intel Xeon).", "Together these used 5.1 vCPU-hours."]}}